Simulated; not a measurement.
{"formula": "Ag2PbAuCl6", "space_group": "P-1", "property": "orbital make-up of the electronic states", "method": {"name": "r²SCAN+rVV10, with Löwdin's projections of the states", "program": "our DFT code", "known_error": "In our tests on 61 crystals, our DFT code and VASP agreed within 0.05 eV on a centre and 1 point on a share nine times in ten, but another choice of orbitals often changes a share by 10 to 60% of itself, and typically moves a centre by 0.1 eV, or by 0.3 for an early metal's d and 0.7 for a metal's p."}, "notes": ["Our DFT code projects the states on free atoms' orbitals, made orthogonal by Löwdin's method, and our own script averages over energy, so counts and shares are approximate.", "A shell's centre is the mean energy of the middle 80% of its filled states, over all its element's atoms, and its marks are the means around their 10% and 90% points. Its count includes its share of the bonds, so a formally empty shell has one too.", "Energies are from the valence-band top, and states are counted down to −12 eV, or −17 for Pb 6s, Pb 6p and Cl 3p. A shell may have gaps between its marks, so its centre is a mean and needn't be a level. Weight in a distant band can pull a mark far out, and the centre too.", "The shares of the highest filled and the lowest empty state are means over any states that are degenerate with them. Those within 0.3 eV can differ, since a flatter band nearby can outweigh that state.", "The rest of the states lies in shells that aren't named, such as most elements' outer s, or in no orbital, as between the atoms. Most metals' empty p shells aren't projected on, so their neighbours' counts and shares take in part of that weight.", "These states are calculated without spin–orbit coupling, which would split Au 5d and Pb 6p.", "The remaining notes are on the crystal's structure and ground state.", "Without a U, the gap in r²SCAN+rVV10 of a compound with moments on an open d shell can be several times too narrow.", "r²SCAN+rVV10 can choose the wrong magnetic order, or give one to a crystal that really has none."], "values": {"filled_shells": {"Ag 4d": {"electrons_per_atom": 9.9, "centre_eV": -2.14, "lower_mark_eV": -3.8, "upper_mark_eV": -0.8}, "Pb 6s": {"electrons_per_atom": 2.0, "centre_eV": -6.93, "lower_mark_eV": -8.5, "upper_mark_eV": -1.7}, "Pb 6p": {"electrons_per_atom": 1.3, "centre_eV": null, "lower_mark_eV": null, "upper_mark_eV": -1.4}, "Au 5d": {"electrons_per_atom": 9.4, "centre_eV": -3.42, "lower_mark_eV": -5.5, "upper_mark_eV": -1.4}, "Cl 3p": {"electrons_per_atom": 5.5, "centre_eV": -3.04, "lower_mark_eV": -5.0, "upper_mark_eV": -0.9}}, "shares_within_0.3_eV_of_the_valence_band_top_percent": {"Cl 3p": 56, "Au 5d": 23, "Ag 4d": 14, "Pb 6p": 2, "Pb 6s": 2, "the rest": 3}, "shares_within_0.3_eV_of_the_conduction_band_bottom_percent": {"Cl 3p": 50, "Au 5d": 40, "Pb 6p": 3, "Ag 4d": 2, "Pb 6s": 1, "the rest": 4}, "shares_of_the_highest_filled_state_percent": {"Cl 3p": 56, "Ag 4d": 21, "Au 5d": 18, "Pb 6s": 1, "Pb 6p": 1, "the rest": 3}, "shares_of_the_lowest_empty_state_percent": {"Cl 3p": 47, "Au 5d": 40, "Pb 6p": 4, "Ag 4d": 2, "Pb 6s": 1, "the rest": 5}}, "structure": {"cell": {"a": 6.55, "b": 7.093, "c": 6.776, "alpha": 110.74, "beta": 115.49, "gamma": 90.6}, "sites": [["Ag", "2i", 0.1962, 0.551, 0.4106], ["Pb", "1a", 0, 0, 0], ["Au", "1e", 0.5, 0.5, 0], ["Cl", "2i", 0.0967, 0.2354, 0.4778], ["Cl", "2i", 0.2663, 0.7109, 0.1586], ["Cl", "2i", 0.4372, 0.2532, 0.1506]], "relaxed_in": "r²SCAN+rVV10", "starting_structure": "a calculated one from the Alexandria database"}, "ground_state": {"method": "r²SCAN+rVV10", "program": "our DFT code", "energy_above_hull_meV_per_atom": 93, "magnetic_order": "antiferromagnetic"}, "notes_on_the_results": {"notes": ["Part of Pb 6p lies far down, among the s bands, which pull its lower mark down to −15.3 eV, and can pull its centre too, which comes out at −5.38 eV, so neither is given as a value."]}, "run_times": {"this_property": ["Our DFT code, r²SCAN+rVV10 single point with density of states (20 atoms, 75 k-points, 405-point k-mesh for the density of states, spin-polarised): 3.5 min on 16 vCPUs (Intel Xeon)."]}}